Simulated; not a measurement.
{"formula": "LiZnAs", "space_group": "F-43m", "property": "lattice thermal conductivity", "of": {"temperature_K": 600}, "method": {"name": "the phonons' Boltzmann equation with three-phonon, four-phonon and isotope scattering, and wave-like tunnelling between branches, on forces from r²SCAN", "program": "The DFT code, phono3py 4.13 and FourPhonon 1.3, with our own scripts for the force constants", "known_error": "In our tests near 300 K, some in PBEsol, crystals that were too anharmonic for this method or had imaginary modes came out at 0.3 to 4 times the measured value."}, "notes": ["The crystal is taken as perfectly ordered, and any mixing of its elements on one kind of site, as in a solid solution, would usually lower the conductivity, and greatly if their masses differ widely.", "Wavevectors q are in the reciprocal axes of the conventional cell.", "The remaining notes are on the crystal's structure and ground state.", "The gap in r²SCAN is typically 20 to 30% too narrow, by our tests."], "caution": "Some of these results are doubtful; see the notes after them.", "values": {"conductivity_W_per_m_K": null}, "structure": {"cell": {"a": 5.905}, "sites": [["Li", "4a", 0, 0, 0], ["Zn", "4b", 0.5, 0.5, 0.5], ["As", "4c", 0.25, 0.25, 0.25]], "relaxed_in": "r²SCAN", "starting_structure": "a calculated one from the Materials Project"}, "ground_state": {"method": "r²SCAN", "program": "dft", "energy_above_hull_meV_per_atom": 0, "magnetic_order": "none"}, "notes_on_the_results": {"notes": ["The conductivity isn't settled, since in displacements as large as thermal motion's at 600 K the cubic forces are 34.2% of the harmonic ones, and we trust force constants of the lattice at rest only up to 30%. Its phonons' widths are on average 4.6% of their frequencies. The fitted force constants give no imaginary phonon.", "The solution itself came to 3.07 W/(m K), as a mean over directions. That and the figures below may be far off, and count as no values. In our tests, crystals that were too anharmonic mostly came out at 0.4 to 0.9 times their measured conductivities, but CuI at 4 times. The force constants were fitted to the forces in 78 randomly displaced supercells, with Born charges found by perturbation theory with r²SCAN.", "The heat capacity is 2.35 MJ/(m³ K). In displacements as large as classical thermal motion's, the cubic forces are 34% of the harmonic ones. The strongest bonds set that figure, which says little of a loosely held atom. Over all the modes, most of which carry little heat, the phonons' widths are on average 4.6% of their frequencies, and would be 1.8% without four-phonon scattering. Four-phonon collisions make 15% of the scattering of those that carry the heat.", "Half of the heat is carried by phonons below 67 cm⁻¹, and nine tenths below 117, in a spectrum that reaches 374 and whose widest gap runs from 206 to 333. Half is carried by free paths of over 11 nm, in modes that hold 1.6% of the heat capacity. Half is carried by phonons that are faster than 2.6 km/s, and half by those that live longer than 4.4 ps. These medians follow whichever modes still carry the heat, so more scattering can raise them.", "By frequency, in steps of 20 cm⁻¹ from zero, the shares of the heat are 6, 18, 21, 18, 18, 10 and 6%, with 3% above 140. By branch, counted from the lowest at each wavevector, the first 6 carry 30, 31, 36, 1, 1 and 0%, and the other 3 together 0%.", "These are the 8 modes with the largest shares of the heat on this mesh of 4,913 wavevectors, each with its number of equivalent wavevectors, its frequency, speed and lifetime, and their joint share: branch 3 at q = (2/17, 0, 0), ×6, 32 cm⁻¹, 4.8 km/s, 51 ps, 6.4%; branch 3 at q = (1/17, 1/17, 1/17), ×8, 30 cm⁻¹, 5.1 km/s, 16 ps, 3.3%; branch 1 at q = (3/17, 3/17, 1/17), ×24, 40 cm⁻¹, 2.5 km/s, 33 ps, 3.1%; branch 1 at q = (1/17, 1/17, 1/17), ×8, 17 cm⁻¹, 2.9 km/s, 44 ps, 3.0%; branch 2 at q = (1/17, 1/17, 1/17), ×8, 17 cm⁻¹, 2.9 km/s, 44 ps, 3.0%; branch 1 at q = (2/17, 2/17, 0), ×12, 27 cm⁻¹, 2.7 km/s, 34 ps, 2.3%; branch 1 at q = (3/17, 1/17, 1/17), ×24, 33 cm⁻¹, 3.0 km/s, 13 ps, 2.0%; branch 3 at q = (3/17, 1/17, 1/17), ×24, 54 cm⁻¹, 4.7 km/s, 5.3 ps, 2.0%. The modes nearest Γ also stand for the longer waves that the mesh misses, so their shares, and those of the lowest frequencies, depend on the mesh. The four-phonon rates are sampled at random, so the lifetime and share of a mode that is scattered mostly that way can be far off.", "It would be 23% higher without four-phonon scattering, 1% higher with one isotope of each element, and 3% lower by relaxation times, which treat every collision as resisting the flow. Tunnelling between modes gives 4% of it, or 0.11 W/(m K), which is left out of the shares of the heat above. Our own correction for the longest sound waves, which phono3py's mesh samples poorly, gives 8% of the conductivity. In grains of 100 nm, whose walls scatter every phonon, it is 2.39 W/(m K), or 78% as much. That includes 0.11 W/(m K) of tunnelling, which was calculated again with the walls' scattering added to the modes' widths. Of the heat in those grains, tunnelling aside, half is carried below 76 cm⁻¹ and nine tenths below 123, and the lowest three branches carry 97%. Tunnelling isn't calculated again for the mean values without four-phonon scattering and with one isotope of each element, but is held at 0.11 W/(m K).", "By the fitted force constants, the lowest optical mode at Γ is 180 cm⁻¹, with 55% of its kinetic energy on Zn and 44% on As; and the lowest mode of the waves that double the cell, at L, is 73 cm⁻¹, moving the atoms mostly across the wavevector, with 49% of its kinetic energy on Zn and 47% on As. A mode can be low because its atoms are heavy, so these shares needn't show which atom is held most loosely.", "At 600 K its phonons are strongly damped. Heat then also shifts their frequencies, which is left out, and can change the value by a third or more.", "A separate calculation of its harmonic spectrum, by frozen waves, found no imaginary mode at its own wavevectors.", "The remaining notes are on the crystal's structure and ground state.", "Learned potentials relaxed some other structures of this formula and put them higher, and DFT didn't calculate them, so one may still be lower."]}, "run_times": {"this_property": ["Drawing of randomly displaced supercells: 1 s on 4 vCPUs (AMD EPYC).", "r²SCAN single point, 78 runs: from 11 s (18 atoms, 18 k-points) to 27 s (30 atoms, 16 k-points) on 4 vCPUs (AMD EPYC), summing to 24 min.", "r²SCAN single point, 4 runs (30 atoms): from 20 s (48 k-points) to 22 s (36 k-points) on 16 vCPUs (AMD EPYC), summing to 83 s.", "r²SCAN DFPT permittivity and Born charges with their ground state (3 atoms, 432 k-points, 12×12×12 k-mesh for the density and further k-points of its own for the field's response): 16 s on 4 vCPUs (AMD EPYC).", "phono3py and FourPhonon, phonon Boltzmann transport with three-phonon scattering and randomly sampled four-phonon processes, after a fit of force constants to given forces (3 atoms, 4,913 three-phonon q-points): 73 s on 16 vCPUs (Intel Xeon).", "Together these used 2.3 vCPU-hours."]}}